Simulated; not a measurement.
{"formula": "La2Rh3AgSn4", "space_group": "P-4m2", "property": "optical response and colour of a metal", "method": {"name": "r²SCAN", "program": "dft", "known_error": "In our tests on 21 metals, its reflectance near 633 nm missed the measured one by 4 percentage points in the median, but by 19 to 28 in copper, TiN and AuAl₂, and in an earlier test by 38 in VN."}, "notes": ["The spectrum is that of independent particles, without local fields or spin–orbit coupling. The free electrons' damping isn't calculated, but taken as 0.1 eV. The transitions between bands are smeared by 0.1 eV, and their lifetimes, which would smooth peaks and dips, are left out.", "A reflectance is a flat surface's at normal incidence, and the colour is that of its mirror reflection in daylight. They and ε are means over polarisations. The film is free-standing and has that mean ε, and the sunlight is AM1.5G. The sphere is far smaller than the wavelength, and a value for a range is a mean over photon energy. The dip is the lowest clear local minimum from 390 to 750 nm, and its place is only rough.", "r²SCAN misplaces the f levels of La, so the transitions from or to them are unreliable.", "The lowest plasmon is taken as the first energy at which ε₁ rises through zero with an ε₂ under 2, or under 5 if that zero is sharp. The strongest peak of energy loss can lie far higher. Over 8 eV ε₁ often grazes zero, so the plasmon can be many eV wide, and another zero could have counted. Its energy hasn't been tested against measurement."], "structure": {"cell": {"a": 4.595, "c": 10.652}, "sites": [["La", "2g", 0, 0.5, 0.2521], ["Rh", "1a", 0, 0, 0], ["Rh", "2g", 0, 0.5, 0.6245], ["Ag", "1b", 0.5, 0.5, 0], ["Sn", "1c", 0.5, 0.5, 0.5], ["Sn", "1d", 0, 0, 0.5], ["Sn", "2g", 0, 0.5, 0.8661]], "relaxed_in": "r²SCAN", "starting_structure": "a calculated one from the Alexandria database"}, "values": {"unscreened_plasma_energy_of_free_electrons_eV": 4.02, "least_unscreened_plasma_energy_over_polarisations_eV": 2.85, "polarisation_of_plasmon_and_onset": "across c", "lowest_plasmon_eV": 13.42, "interband_onset_eV": null, "reflectance_percent": {"450 nm": 38, "550 nm": 48, "633 nm": 47, "650 nm": 48}, "permittivity_at_633_nm": {"ε1": -1.1, "ε2": 12}, "dip_in_reflectance": {"wavelength_nm": 400, "reflectance_percent": 34}, "interband_ε2": {"0.5 eV": 85, "0.75 eV": 43, "1 eV": 28, "1.25 eV": 17, "1.5 eV": 13, "2 eV": 12, "3 eV": 7.9, "5 eV": 7.0}, "plasmonic_quality_−ε1/ε2_at_633_nm": 0.09, "colour_CIELAB": {"L*": 74, "a*": -4, "b*": 10, "C*": 11}, "sunlight_absorbed_by_an_opaque_piece_percent": 42, "daylight_through_a_10_nm_film_percent": 37, "width_of_hyperbolic_range_eV": 0.0, "absorption_of_a_small_sphere_in_water_um2_per_um3": {"400 to 700 nm": 24, "700 to 1350 nm": 7.9}, "mean_interband_ε2_from_800_to_2500_nm": 32}, "ground_state": {"method": "r²SCAN", "program": "dft", "energy_above_hull_meV_per_atom": 39, "magnetic_order": "none"}, "notes_on_the_results": {"notes": ["The free electrons' plasma energy is 4.02 eV (4.5 across c and 2.8 along c). The plasmon is given for light polarised across c, where the crystal conducts best. That polarisation's ε₁ first rises through zero at 2.74 eV, but with an ε₂ of 7.4 that is too damped to count as a plasmon. The lowest zero that is sharp, or has little loss, is the plasmon at 13.42 eV.", "Up to 8 eV, the mean ε₂ of the transitions between bands has a local peak of 9.6 at 3.8 eV. For light polarised across c, the ε₂ of the transitions between bands is already over 1 at 0.3 eV, the lowest energy that is looked at, so no onset is given. A clear window, in which it stays under 1 just above the plasmon, is looked for only where the plasmon lies under 5 eV.", "The absorption of a small sphere of it in water has no strong, clear peak between 0.5 and 5 eV, but rises to 56 μm² per μm³ by 5 eV. The sphere's plasmon needs ε₁ near −3.5 and a small ε₂.", "From 3.97 eV to 4.41 eV, ε₁ is negative for one polarisation and positive for another, and that is the widest of several such stretches. But to count as hyperbolic it has to be larger in size than ε₂ in both, and no such range is 0.05 eV wide. Within that stretch it comes nearest at 4.16 eV, where ε is 1.4 + 8.8i across c and −0.75 + 8.8i along c."]}, "run_times": {"this_property": ["r²SCAN single point with independent-particle optics (10 atoms, 256 k-points, 128-point k-mesh for the optics, 181 bands, k·p interpolation between the k-points): 2.7 min on 4 vCPUs (AMD EPYC)."]}}